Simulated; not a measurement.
{"formula": "Ca3SnI8", "space_group": "R-3m", "property": "refractive index and optical absorption", "method": {"name": "r²SCAN+rVV10 by independent particles, moved to HSE06's gap, without excitons, local fields, phonons or spin–orbit coupling", "program": "dft", "known_error": "In our tests on 54 crystals with direct gaps over 1.2 eV, it missed the refractive index measured below the gap by 3% on average, while Abbe numbers were about a quarter too high, and absorption near the edge was often only half the measured."}, "notes": ["Local fields would lower the index and the absorption most for light polarised perpendicular to its layers. In our tests on four layered semiconductors, that index less the one within the layers was 0.2 to 0.6 too high, so a large birefringence may be half the real one, and a small one many times too small or of the wrong sign. If p, d or f levels of I form a band edge, spin–orbit coupling mixes them, which can brighten a weak or forbidden transition, though not one that parity forbids, and can shrink the spread between polarisations.", "The onsets share the error of HSE06's gap. In our tests on 31 oxides and halides of Zn, Cd, Ga, In, Ge, Sn or Sb, HSE06's gap was nearly always narrower than the measured one, by 0.55 eV on average.", "Coordinates of k are in the reciprocal axes of the conventional cell.", "The remaining notes are on the crystal's structure and ground state.", "The gap of a halide in r²SCAN+rVV10 is typically 25 to 35% too narrow, by our tests.", "With spin–orbit coupling a gap in r²SCAN+rVV10 is usually too narrow, so it needn't be nearer the real one than the gap without."], "caution": "Some of these results are doubtful; see the notes after them.", "structure": {"cell": {"a": 4.47, "c": 83.996}, "sites": [["Ca", "3a", 0, 0, 0], ["Ca", "6c", 0, 0, 0.083], ["Sn", "3b", 0, 0, 0.5], ["I", "6c", 0, 0, 0.1889], ["I", "6c", 0, 0, 0.2714], ["I", "6c", 0, 0, 0.3544], ["I", "6c", 0, 0, 0.4374]], "relaxed_in": "r²SCAN+rVV10", "starting_structure": "a calculated one, made by putting other elements into a structure from the Materials Project or the Crystallography Open Database and relaxing it with the learned potential PET-OMat"}, "values": {"refractive_index_at_long_wavelengths": 2.13, "electronic_permittivity": 4.55, "refractive_index_at_589_nm": 2.26, "refractive_index_at_589_nm_by_polarisation": {"across c": 2.27, "along c": 2.22}, "birefringence_at_long_wavelengths": 0.037, "birefringence_at_589_nm": 0.055, "abbe_number": 11, "onset_of_direct_absorption_at_1_per_μm_eV": 2.98, "onset_above_band_gap_eV": 0.29, "onset_of_direct_absorption_at_10_per_μm_eV": 3.45, "direct_absorption_at_589_nm_per_μm": 0, "efficiency_of_an_ideal_solar_cell_0.5_μm_thick_by_direct_absorption_percent": 4.8}, "ground_state": {"method": "r²SCAN+rVV10", "program": "dft", "energy_above_hull_meV_per_atom": 1, "magnetic_order": "none"}, "notes_on_the_results": {"notes": ["Every transition is moved up by 0.38 eV, which makes the least direct gap 2.85 eV, as in HSE06. The band gap in HSE06 is 2.69 eV, and without phonons nothing is absorbed between the two.", "The transition across r²SCAN+rVV10's least direct gap, at the zone-boundary point k = (0, 0, 1.5), is weak: its Kane energy 2|p|²/m is 0.50 eV, as a mean over polarisations (0.00 across c and 1.5 along c). The first transition at that point whose mean Kane energy is 1 eV or more lies 0.74 eV higher.", "Some polarisation reaches 1 per μm at 2.85 eV, and at 3.07 eV all of them do, a spread of 0.22 eV. By axis, it is first reached at 3.07 eV across c and 2.85 eV along c.", "Up to 10 eV, the mean ε₂, smoothed by 0.1 eV, has peaks of 5.0 at 4.7 eV, 8.6 at 5.5 eV and 5.8 at 7.6 eV.", "Sunlight (AM1.5G) offers 4.1 mA/cm² above the band gap of 2.69 eV, of which a film 500 nm thick on a mirror, with no reflection at its front, absorbs 2.2 by direct transitions. With only the radiative loss of a perfect absorber with that gap, a film's efficiency would be 4.8%.", "Spin–orbit coupling, which is left out, narrows the least direct gap by 0.24 eV, and may move the onsets by as much. The Abbe number would be lower, with the edge so near to blue light."]}, "run_times": {"this_property": ["HSE06 single point with band energies (12 atoms, 25 k-points, bands at 3 k-points): 27 s on 16 vCPUs (AMD EPYC).", "r²SCAN+rVV10 single point with independent-particle optics (12 atoms, 49 k-points, 186 bands, k·p interpolation between the k-points): 52 s on 4 vCPUs (AMD EPYC).", "r²SCAN+rVV10 single point with independent-particle optics (12 atoms, 49 k-points, 1 k-point for the optics, 42 empty bands): 28 s on 4 vCPUs (AMD EPYC).", "Together these used 13 vCPU-minutes."]}}